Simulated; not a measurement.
{"formula": "HfNbSn", "space_group": "I4mm", "property": "orbital make-up of the electronic states", "method": {"name": "r²SCAN, with Löwdin's projections of the states", "program": "our DFT code", "known_error": "In our tests on 61 crystals, our DFT code and VASP agreed within 0.05 eV on a centre and 1 point on a share nine times in ten, but another choice of orbitals often changes a share by 10 to 60% of itself, and typically moves a centre by 0.1 eV, or by 0.3 for an early metal's d and 0.7 for a metal's p."}, "notes": ["Our DFT code projects the states on free atoms' orbitals, made orthogonal by Löwdin's method, and our own script averages over energy, so counts and shares are approximate.", "A shell's centre is the mean energy of the middle 80% of its filled states, over all its element's atoms, and its marks are the means around their 10% and 90% points. Its count includes its share of the bonds, so a formally empty shell has one too.", "Energies are from the Fermi level, and states are counted down to −17 eV. A shell may have gaps between its marks, so its centre is a mean and needn't be a level. Weight in a distant band can pull a mark far out, and the centre too.", "Densities of states are of both spins, and are converged to about 5%, except beside narrow peaks and in dips. Those at the Fermi level are averaged over about 0.1 eV, so beside a steep edge they take in its tail.", "The rest of the states lies in shells that aren't named, such as most elements' outer s, or in no orbital, as between the atoms. Most metals' empty p shells aren't projected on, so their neighbours' counts and shares take in part of that weight.", "These states are calculated without spin–orbit coupling, which would split Hf 5d and Sn 5p.", "The remaining notes are on the crystal's structure and ground state.", "r²SCAN can give a metal moments that are too large, or that the real one lacks, and can choose the wrong order."], "caution": "The crystal's structure or ground state is in some doubt; see the notes after the results.", "structure": {"cell": {"a": 3.627, "c": 9.291}, "sites": [["Hf", "2a", 0, 0, 0], ["Nb", "2a", 0, 0, 0.3338], ["Sn", "2a", 0, 0, 0.6736]], "relaxed_in": "r²SCAN", "starting_structure": "a calculated one from the Alexandria database"}, "values": {"filled_shells": {"Hf 5d": {"electrons_per_atom": 3.0, "centre_eV": -1.97, "lower_mark_eV": -5.4, "upper_mark_eV": -0.5}, "Nb 4d": {"electrons_per_atom": 4.4, "centre_eV": -1.7, "lower_mark_eV": -4.5, "upper_mark_eV": -0.4}, "Sn 5s": {"electrons_per_atom": 1.2, "centre_eV": -8.19, "lower_mark_eV": -9.5, "upper_mark_eV": -4.8}, "Sn 5p": {"electrons_per_atom": 2.8, "centre_eV": -3.14, "lower_mark_eV": -5.5, "upper_mark_eV": -1.0}}, "states_at_the_fermi_level_per_eV_per_atom": 0.51, "mean_states_per_eV_per_atom_in_ranges_from_the_fermi_level": {"−1.5 to 0 eV": 0.97, "−0.3 to 0 eV": 0.54, "0 to 0.3 eV": 0.61, "0 to 1.5 eV": 0.61}, "shares_at_the_fermi_level_percent": {"Nb 4d": 58, "Hf 5d": 33, "Sn 5p": 4, "Sn 5s": 1, "the rest": 4}, "states_at_the_fermi_level_per_eV_per_atom_of_its_element": {"Hf 5d": 0.51, "Nb 4d": 0.89, "Sn 5s": 0.019, "Sn 5p": 0.057}}, "ground_state": {"method": "r²SCAN", "program": "our DFT code", "energy_above_hull_meV_per_atom": 94, "magnetic_order": "antiferromagnetic", "kind_of_order_is_decided_in_this_method": false}, "notes_on_the_results": {"notes": ["Within 1.5 eV of the Fermi level the density of states, per eV and atom and averaged over about 0.1 eV, is highest (1.46) at −1.10 eV. It stays above half of that from −1.93 to −0.28 eV, which reaches beyond those 1.5 eV. Within 1.5 eV of the Fermi level it is lowest (0.38) at +0.85 eV.", "The remaining notes are on the crystal's structure and ground state.", "The crystal lies 94 meV per atom above another structure of this formula, one from Alexandria in space group I4/mmm.", "The magnetic order is undecided, since the lowest states are too close to rank with confidence."]}, "run_times": {"this_property": ["Our DFT code, r²SCAN single point with density of states (6 atoms, 400 k-points, 2,268-point k-mesh for the density of states, spin-polarised): 2.7 min on 16 vCPUs (Intel Xeon)."]}}